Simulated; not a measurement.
{"formula": "C16H12N8PdPtS4", "space_group": "C2/m", "property": "electric field gradients and quadrupole couplings", "method": {"name": "r²SCAN+rVV10", "program": "dft", "known_error": "In our tests on 74 crystals, 83 quadrupole couplings of various elements lay typically 10% from the measured ones, and within 25% four times in five, though small ones can be far off."}, "notes": ["The gradients are for atoms at rest. Vzz is the tensor's principal value of largest size. A coupling is the size of eQVzz/h, for the isotope's tabulated quadrupole moment Q (Stone, IAEA, INDC(NDS)-0833, 2021). A site's number counts its element's sites in the structure's order.", "Spin–orbit coupling is left out, which can move the gradients at and beside Pt. In our tests it moved some heavy elements' by next to nothing, and Bi's in Bi₂Se₃ by over half.", "Our tests had no ²H, and no ¹⁴N in a molecule. Where water or a CH₃, NH₃ or NH₄ group turns, a measured coupling is an average, and can be far smaller."], "caution": "Some of these results are doubtful; see the notes after them.", "values": {"sites": {"Pd": {"Vzz_1e21_V_per_m2": null}, "Pt": {"Vzz_1e21_V_per_m2": null}, "C1": {"Vzz_1e21_V_per_m2": 0.99, "asymmetry": 0.36}, "C2": {"Vzz_1e21_V_per_m2": 0.86, "asymmetry": 0.72}, "C3": {"Vzz_1e21_V_per_m2": -3.6, "asymmetry": 0.07}, "C4": {"Vzz_1e21_V_per_m2": -3.54, "asymmetry": 0.08}, "C5": {"Vzz_1e21_V_per_m2": 4.72, "asymmetry": 0.0}, "C6": {"Vzz_1e21_V_per_m2": 4.53, "asymmetry": 0.09}, "C7": {"Vzz_1e21_V_per_m2": -4.81, "asymmetry": 0.07}, "C8": {"Vzz_1e21_V_per_m2": -4.84, "asymmetry": 0.05}, "N1": {"Vzz_1e21_V_per_m2": -7.59, "asymmetry": 0.26, "Vzz_axis": "towards a neighbouring C", "isotope": "14N", "quadrupole_coupling_size_MHz": 3.75, "highest_NQR_line_MHz": 3.05}, "N2": {"Vzz_1e21_V_per_m2": -7.93, "asymmetry": 0.21, "Vzz_axis": "along a (towards a neighbouring C)", "isotope": "14N", "quadrupole_coupling_size_MHz": 3.92, "highest_NQR_line_MHz": 3.14}, "N3": {"Vzz_1e21_V_per_m2": 1.2, "asymmetry": 0.3, "Vzz_axis": "towards a neighbouring C", "isotope": "14N", "quadrupole_coupling_size_MHz": 0.593, "highest_NQR_line_MHz": 0.489}, "N4": {"Vzz_1e21_V_per_m2": 1.48, "asymmetry": 0.26, "Vzz_axis": "at 14° to its shortest bond (to C)", "isotope": "14N", "quadrupole_coupling_size_MHz": 0.734, "highest_NQR_line_MHz": 0.597}, "H1": {"Vzz_1e21_V_per_m2": 2.83, "asymmetry": 0.07, "isotope": "2H", "quadrupole_coupling_size_MHz": 0.195, "highest_NQR_line_MHz": 0.15}, "H2": {"Vzz_1e21_V_per_m2": 2.73, "asymmetry": 0.1, "isotope": "2H", "quadrupole_coupling_size_MHz": 0.189, "highest_NQR_line_MHz": 0.146}, "H3": {"Vzz_1e21_V_per_m2": 2.65, "asymmetry": 0.09, "isotope": "2H", "quadrupole_coupling_size_MHz": 0.183, "highest_NQR_line_MHz": 0.141}, "H4": {"Vzz_1e21_V_per_m2": 2.73, "asymmetry": 0.08, "isotope": "2H", "quadrupole_coupling_size_MHz": 0.188, "highest_NQR_line_MHz": 0.145}, "S1": {"Vzz_1e21_V_per_m2": 18.7, "asymmetry": 0.38, "isotope": "33S", "quadrupole_coupling_size_MHz": 31.3, "highest_NQR_line_MHz": 16.0}, "S2": {"Vzz_1e21_V_per_m2": 18.4, "asymmetry": 0.35, "isotope": "33S", "quadrupole_coupling_size_MHz": 30.8, "highest_NQR_line_MHz": 15.7}}}, "structure": {"cell": {"a": 19.835, "b": 6.393, "c": 9.002, "beta": 92.97}, "sites": [["Pd", "2a", 0, 0, 0], ["Pt", "2b", 0, 0.5, 0], ["C", "4i", 0.1223, 0, 0.2376], ["C", "4i", 0.1539, 0, 0.1044], ["C", "4i", 0.1604, 0, 0.3741], ["C", "4i", 0.225, 0, 0.1055], ["C", "4i", 0.2952, 0, 0.7527], ["C", "4i", 0.3807, 0, 0.4137], ["C", "4i", 0.4123, 0, 0.888], ["C", "4i", 0.4519, 0, 0.1849], ["N", "4i", 0.1902, 0, 0.4889], ["N", "4i", 0.2836, 0, 0.1081], ["N", "4i", 0.3604, 0, 0.8243], ["N", "4i", 0.4225, 0, 0.2918], ["H", "4i", 0.2989, 0, 0.6329], ["H", "4i", 0.4123, 0, 0.5168], ["H", "8j", 0.1508, 0.3599, 0.5921], ["H", "8j", 0.2322, 0.3615, 0.2143], ["S", "4i", 0.0353, 0, 0.2487], ["S", "4i", 0.1108, 0, 0.9329]], "relaxed_in": "r²SCAN+rVV10", "starting_structure": "a measured one from the Crystallography Open Database"}, "ground_state": {"method": "r²SCAN+rVV10", "program": "dft", "energy_above_hull_meV_per_atom": 377, "magnetic_order": "none"}, "notes_on_the_results": {"notes": ["In 10²¹ V/m², Vzz comes out as +9.62 (asymmetry 0.76) at Pd and +30.2 (asymmetry 0.06) at Pt. That isn't given as a value, since it's what is left of large parts that cancel, on which our codes have disagreed.", "By Löwdin's projections, N1's p orbital along the axis of Vzz holds 1.49 electrons, and the two across it 1.13 each on average; N2's p orbital along the axis of Vzz holds 1.49 electrons, and the two across it 1.12 each on average; N4's p orbital along the axis of Vzz holds 1.23 electrons, and the two across it 1.29 each on average. These counts move charge from anions to cations, so they compare only between sites with like neighbours, and to about 0.03 electron. In our tests such counts followed large changes of a gradient, but not always those of about 10%.", "The remaining notes are on the crystal's structure and ground state.", "Its volume ends 5% smaller than in the measured structure from which it began. The calculation leaves out thermal and zero-point expansion.", "In our tests on crystals of molecules, so narrow a gap in r²SCAN+rVV10 was typically 25 to 40% narrower than HSE06's."]}, "run_times": {"this_property": ["r²SCAN+rVV10 single point with electric field gradients (42 atoms, 72 k-points): 21 s on 16 vCPUs (AMD EPYC).", "r²SCAN+rVV10 single point (42 atoms, 72 k-points): 29 s on 16 vCPUs (AMD EPYC).", "Together these used 13 vCPU-minutes."]}}